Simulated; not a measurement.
{"formula": "BiVO4", "space_group": "I4_1/a", "property": "point defect", "of": {"defect": "Ce on Bi's site"}, "method": {"name": "HSE06 supercell at one k-point, with the atoms held where r²SCAN left them after a search in PBEsol, and corrected for its size", "program": "VASP 6.6.1, with our DFT code for the band gap and the permittivities, and pydefect 0.10.1 for the correction", "known_error": "Levels of a 4f shell weren't checked against measurement, but in r²SCAN Eu's lay 1.1 and 2.9 eV nearer the valence band, in two crystals, than an empirical model of spectra puts them."}, "notes": ["Charges from +1 to −1 were calculated, in a supercell of 60 atoms whose images lie 10.0 Å apart. There, at one mean-value k-point, away from Γ, VASP relaxed nine defect structures with PBEsol, and then, with r²SCAN, the best at each charge that the defect held. A relaxation stops, often at its first step in the second functional, once it is predicted to gain under 4 meV more in the first or 8 meV in the second, and that gain is counted. One that runs out of steps may have up to 50 meV left. The size correction (after Kumagai and Oba) uses a static permittivity of 67 to 90 by axis.", "The remaining notes are on the crystal's structure and ground state.", "With spin–orbit coupling a gap in r²SCAN is usually too narrow, so it needn't be nearer the real one than the gap without."], "caution": "Some of these results are doubtful; see the notes after them.", "values": {"stable_charges": null, "transition_levels": null}, "structure": {"origin_choice": 2, "cell": {"a": 5.121, "c": 11.621}, "sites": [["Bi", "4a", 0, 0.25, 0.125], ["V", "4b", 0, 0.25, 0.625], ["O", "16f", 0.1391, 0.0011, 0.7037]], "relaxed_in": "r²SCAN", "starting_structure": "a calculated one from the Materials Project"}, "ground_state": {"method": "r²SCAN", "program": "our DFT code", "energy_above_hull_meV_per_atom": 0, "magnetic_order": "none"}, "notes_on_the_results": {"notes": ["VASP then ran HSE06 on three of the defect's structures and on the perfect cell, with the atoms held. Those are the states that were stable in r²SCAN or might become so, and the hybrid hasn't tested any other charge. The valence-band top is the perfect cell's highest level, moved by r²SCAN's step from its k-point to the true top, and the gap of 3.3 eV is HSE06's by our DFT code. These values leave out spin–orbit coupling, which narrows the ground state's gap by 0.14 eV.", "Its levels in HSE06 aren't settled, since not every run finished soundly.", "Counting from the valence-band top, the study from r²SCAN's energies, in the same gap, has (+1/0) at 1.87 eV.", "These further numbers aren't settled. By HSE06's own states, at +1 and 0, (+1/0) lies 1.46 eV above the valence-band top.", "The remaining notes are on the crystal's structure and ground state.", "The crystal's relaxation began in space group C2/c with 12 atoms in the primitive cell, and ended within 0.03 Å of the higher symmetry of space group I4_1/a.", "Without spin–orbit coupling, a wide gap in r²SCAN of an oxide of Bi is typically within about 10% of the measured edge of absorption."]}, "run_times": {"this_property": ["Our DFT code, r²SCAN single point, 2 runs (12 atoms): 6 s (75 k-points) and 16 s (256 k-points) on 4 vCPUs (AMD EPYC).", "Our DFT code, r²SCAN single point with band energies (12 atoms, 75 k-points, bands at 125 k-points): 9 s on 16 vCPUs (AMD EPYC).", "Our DFT code, r²SCAN single point with band energies (12 atoms, 128 k-points, bands at 4 k-points): 12 s on 4 vCPUs (AMD EPYC).", "Our DFT code, HSE06 single point with band energies (12 atoms, 75 k-points, bands at 7 k-points): 92 s on 16 vCPUs (AMD EPYC).", "Our DFT code, r²SCAN DFPT Γ-point phonons, permittivity and Born charges with their ground state (12 atoms, 96 k-points, further k-points of its own for the field's response): 28 s on 16 vCPUs (AMD EPYC).", "Our DFT code, r²SCAN DFPT Γ-point phonons with their ground state (12 atoms, 384 k-points): 54 s on 16 vCPUs (AMD EPYC).", "pydefect, finite-size charge corrections, 10 runs: 2 to 3 s each on 4 vCPUs (AMD EPYC), summing to 27 s.", "Its runs, timed or not, include those on the perfect crystal, and the semilocal search for the defect's structures."]}}